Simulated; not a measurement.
{"formula": "TlS", "space_group": "I4/mcm", "property": "the gap in a hybrid made for molecules, with unscreened exchange at long range", "method": {"name": "a long-range corrected hybrid, starting from the crystal as relaxed in r²SCAN+rVV10", "program": "dft", "settings": {"hybrid": "CAM-B3LYP"}, "run_in": "CAM-B3LYP", "as_run": ["The DFT code calculated the crystal as relaxed in r²SCAN+rVV10, with no atom moved, in CAM-B3LYP, which has 19% exact exchange at short range and 65% at long range, with parameters fitted to molecules."], "in_general": "CAM-B3LYP (Yanai et al., 2004) and LC-ωPBE (Vydrov and Scuseria, 2006) lack a crystal's screening. Spin–orbit coupling and zero-point motion are left out. Allowing for those, in our tests CAM-B3LYP's gaps were 1 to 3 eV too wide in semiconductors and main-group oxides, and LC-ωPBE's 4 to 5, reaching 5 and 7 with partly filled d shells. CAM-B3LYP was within about 1 eV in alkali halides and alkaline-earth fluorides. The DFT code gives the levels and the moments. Our own scripts find the band edges, taking levels between the k-mesh's points from a like hybrid of shorter range.", "caveats": ["Spin–orbit coupling, which is left out, may narrow this gap. In our tests on 202 insulators with thallium, pooled over methods from PBE and r²SCAN to hybrids and G₀W₀, it took 0.15 eV off the gap in the median, and up to 1.0."]}, "notes": ["The DFT code calculated the crystal as relaxed in r²SCAN+rVV10, with no atom moved, in CAM-B3LYP, which has 19% exact exchange at short range and 65% at long range, with parameters fitted to molecules."], "values": {"band_gap_by_CAM-B3LYP_in_eV": 3.6}, "structure": {"cell": {"a": 7.761, "c": 6.855}, "sites": [["Tl", "4a", 0, 0, 0.25], ["Tl", "4b", 0, 0.5, 0.25], ["S", "8h", 0.1745, 0.6745, 0]], "relaxed_in": "r²SCAN+rVV10", "starting_structure": "a measured one from the Crystallography Open Database"}, "notes_on_the_results": {"notes": ["Band gap (CAM-B3LYP): 3.60 eV, indirect, from the zone-boundary point k = (1, 0, 0) to a point near k = (0.5, 0.5, 0.26). The least direct gap is 4.00 eV, at the zone-boundary point k = (1, 0, 0). Spin–orbit coupling, which is left out, may narrow this gap. In our tests on 202 insulators with thallium, pooled over methods from PBE and r²SCAN to hybrids and G₀W₀, it took 0.15 eV off the gap in the median, and up to 1.0. r²SCAN+rVV10's own gap is 0.60 eV, and its least direct gap is 1.18 eV. Here k is in the reciprocal axes of the conventional cell."]}, "run_times": {"this_calculation": ["CAM-B3LYP single point (8 atoms, 5×5×5 k-mesh): 27 s on 16 vCPUs (AMD EPYC).", "The DFT code, double-range-separated hybrid single point with band energies (8 atoms, 5×5×5 k-mesh, bands at 5 k-points): 2.2 min on 16 vCPUs (AMD EPYC).", "Together these used 42 vCPU-minutes."]}}